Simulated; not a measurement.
{"formula": "Sc3Ru2PdGa3", "space_group": "P-62m", "property": "Bader charges", "method": {"name": "r²SCAN, with Bader's analysis of the density", "program": "our DFT code", "known_error": "In our tests on over 100 crystals, our DFT code's and VASP's mean charges of an element differed by 0.01 e in the median, and by about 0.3 e at most, in perchlorates, where our DFT code's match a calculation with all the electrons."}, "notes": ["A Bader charge is not an oxidation state: in a salt it's usually smaller, and in an alloy it also counts how the atoms share the space.", "Our own script averages the atoms' charges, and gives any maximum of the density on a bond between two like atoms of a non-metal or metalloid to those atoms.", "Electrons between the atoms, as in an electride, count as an atom's unless the density has a maximum there."], "values": {"mean_charges_e": {"Sc": 1.54, "Ru": -1.54, "Pd": -1.13, "Ga": -0.14}, "mean_basin_volumes_Å3": {"Sc": 10.7, "Ru": 23.6, "Pd": 20.6, "Ga": 16.9}}, "structure": {"cell": {"a": 7.191, "c": 3.368}, "sites": [["Sc", "3f", 0.3965, 0, 0], ["Ru", "2d", "1/3", "2/3", 0.5], ["Pd", "1a", 0, 0, 0], ["Ga", "3g", 0.7222, 0, 0.5]], "relaxed_in": "r²SCAN", "starting_structure": "a calculated one from the Open Quantum Materials Database"}, "ground_state": {"method": "r²SCAN", "program": "our DFT code", "energy_above_hull_meV_per_atom": 58, "magnetic_order": "none"}, "run_times": {"this_property": ["Our DFT code, r²SCAN single point with Bader charges (9 atoms, 735 k-points): 30 s on 4 vCPUs (AMD EPYC)."]}}